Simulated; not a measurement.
{"formula": "CaO2", "space_group": "C2/c", "property": "electric field gradients and quadrupole couplings", "method": {"name": "r²SCAN", "program": "dft", "known_error": "In our tests on 74 crystals, 83 quadrupole couplings of various elements lay typically 10% from the measured ones, and within 25% four times in five, though small ones can be far off."}, "notes": ["The gradients are for atoms at rest. Vzz is the tensor's principal value of largest size. A coupling is the size of eQVzz/h, for the isotope's tabulated quadrupole moment Q (Stone, IAEA, INDC(NDS)-0833, 2021).", "The remaining notes are on the crystal's structure and ground state.", "The gap in r²SCAN is typically 20 to 30% too narrow, by our tests."], "values": {"sites": {"Ca": {"Vzz_1e21_V_per_m2": 0.92, "asymmetry": 0.51, "isotope": "43Ca", "quadrupole_coupling_size_MHz": 0.91, "highest_NQR_line_MHz": 0.19}, "O": {"Vzz_1e21_V_per_m2": 29.5, "asymmetry": 0.08, "Vzz_axis": "towards a neighbouring O", "isotope": "17O", "quadrupole_coupling_size_MHz": 18.3, "highest_NQR_line_MHz": 5.47}}}, "structure": {"cell": {"a": 7.085, "b": 3.557, "c": 6.691, "beta": 118.87}, "sites": [["Ca", "4e", 0, 0.1578, 0.25], ["O", "8f", 0.1662, 0.3433, 0.0197]], "relaxed_in": "r²SCAN", "starting_structure": "a calculated one from the Open Quantum Materials Database"}, "ground_state": {"method": "r²SCAN", "program": "dft", "energy_above_hull_meV_per_atom": 0, "magnetic_order": "none"}, "notes_on_the_results": {"notes": ["Among the atoms of O, Vzz lies along 2 different directions.", "By Löwdin's projections, O's p orbital along the axis of Vzz holds 1.05 electrons, and the two across it 1.82 each on average. These counts move charge from anions to cations, so they compare only between sites with like neighbours, and to about 0.03 electron. In our tests such counts followed large changes of a gradient, but not always those of about 10%."]}, "run_times": {"this_property": ["r²SCAN single point with electric field gradients (6 atoms, 648 k-points): 7 s on 4 vCPUs (AMD EPYC).", "r²SCAN single point (6 atoms, 648 k-points): 9 s on 4 vCPUs (AMD EPYC).", "Together these used 64 vCPU-seconds."]}}